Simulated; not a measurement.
{"formula": "Nb2C", "space_group": "Pnma", "property": "dilute substitutional solute", "of": {"solute": "Bi"}, "method": {"name": "r²SCAN supercell, relaxed in a fixed cell and corrected for its strain", "program": "dft", "known_error": "In pure non-magnetic metals, plain r²SCAN missed 22 measured heats of solution by 0.13 eV on average and up to 0.5, 32 changes of volume by 0.6 Å³ and up to 3.8, with transition metals' the worst, and 18 bindings with a vacancy by 0.07 eV and up to 0.2, and all three heats at saturation were 0.3 to 0.7 eV too high; no compound was checked."}, "notes": ["One atom of Bi took the place of one of Nb or C in a supercell of 72 atoms that repeats every 10.0 Å, and the atoms were relaxed in the fixed cell. Each of three unlike sites was calculated.", "An element's sites are numbered in the order in which the structure lists them."], "structure": {"cell": {"a": 10.973, "b": 3.093, "c": 4.976}, "sites": [["Nb", "4c", 0.0461, 0.25, 0.246], ["Nb", "4c", 0.2033, 0.25, 0.7348], ["C", "4c", 0.3757, 0.25, 0.4902]], "relaxed_in": "r²SCAN", "starting_structure": "a calculated one from the Materials Project"}, "values": {"replaces": "Nb", "site": ["Nb", "4c", 0.0461, 0.25, 0.246], "heat_of_solution_from_its_element_eV": 4.0, "chemical_potential_of_the_replaced_atom_for_that_heat_from_its_element_eV": -0.29, "heat_of_solution_at_saturation_eV": 4.0, "change_of_volume_Å3_per_solute_atom": 5.6}, "ground_state": {"method": "r²SCAN", "program": "dft", "energy_above_hull_meV_per_atom": 0, "magnetic_order": "none"}, "notes_on_the_results": {"notes": ["Its heat of solution on Nb1 is 4.00 eV, counted from rhombohedral Bi (space group R-3m). That is for the growth of the host that favours the solute most, with a chemical potential, counted from the element at 0 K, of −0.29 eV for Nb, in equilibrium with solid Nb₆C₅ from the Materials Project. The heat would be 4.23 eV on Nb2 and 6.49 eV on C, in the growth that favours each. So those differences needn't be site preferences. The Bi prefers the site of Nb1 to that of C by 3.07 eV where the host is grown poorest in Nb, and the site of Nb1 to that of C by 2.19 eV where it is poorest in C. None of the compounds of Bi that were calculated would form first in that growth, so the heat at saturation is the same. The higher the heat at saturation, the less dissolves.", "With the Bi on Nb1, relaxing moves the nearest atoms: 3 C by 0.13 Å outwards. The Bi ends 0.48 Å off the site, and as nearest neighbours has 3 C at 2.62 Å and 7 Nb at 2.78 to 3.13 Å. By the cell's stress and the host's bulk modulus, each atom of Bi would swell the crystal by 5.6 Å³, or 40% of a mean atom's volume. For the fixed cell's strain, 0.02 eV has been taken off its energy there. This state has no moments, and no run started with one on the solute.", "On Nb2 the Bi would change the volume by +5.6 Å³, and has 3 C at 2.43 to 2.47 Å. On C it would change the volume by +22.9 Å³, ends 0.51 Å off the site, and has 6 Nb at 2.54 to 2.74 Å.", "No site between the atoms was calculated. Each cell was relaxed again after the Bi had been pushed 0.3 Å off its place, so that no symmetry could hold it. That gained no more than 0.02 eV. A lower form may still have been missed. Zero-point motion and the entropy of vibrations are left out."]}, "run_times": {"this_property": ["Choice of a supercell: 2 s on 16 vCPUs (Intel Xeon).", "r²SCAN single point, 9 runs: from 10 s (12 atoms, 864 k-points) to 3.5 min (72 atoms, 144 k-points) on 16 vCPUs, summing to 15 min.", "r²SCAN relaxation in a fixed cell, 9 runs (72 atoms, 3×3×3 k-mesh): from 49 s (4 steps) to 2.3 min (6 steps) on 16 vCPUs (AMD EPYC), summing to 14 min.", "Together these used 7.5 vCPU-hours.", "Its runs, timed or not, include those on the perfect crystal, but not any shared ones behind its elements' energies and its competing phases."]}}